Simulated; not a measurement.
{"formula": "SnGe", "space_group": "P6_3mc", "property": "surface energy and work function", "of": {"face": "(1 0 -1 1)", "terminations": ["Sn, with Ge at 0.69 Å beneath it as cut", "Sn, with Ge at 1.52 Å beneath it as cut"]}, "method": {"name": "r²SCAN on a slab", "program": "dft", "known_error": "In our r²SCAN tests, work functions were 0.2 eV too low on average and up to 0.7 (37 faces of 16 crystals), and five elements' mean surface energies within 21% of measurement; compounds' are untested."}, "notes": ["The surface stress is rough: in our test on one face of a metal, it went from 0.8 to 1.9 N/m with the mesh and the thickness.", "The cut breaks 8.6 Sn–Ge (2.65 to 2.66 Å) bonds per nm², for the two new faces together.", "The slab's two sides differ, so its energy and stress are their means, and any pair of numbers is in the order of the terminations.", "The slab is bare and stoichiometric. A learned potential (PET-OMat) chose its cut and starting positions, from which r²SCAN relaxed it, with its middle held. A reconstruction may have been missed, and no other thickness was tried.", "The values leave out spin–orbit coupling.", "The remaining notes are on the crystal's structure and ground state.", "r²SCAN puts grey tin, the reference for Sn, about 0.1 eV per atom too far below white tin, the metal (against the real difference in Mehl et al., arXiv:2010.07168). So a metal's formation energy can be about 0.1 eV too high for each Sn atom, as our fit to measured intermetallics also finds, with a wide scatter. That changes its energy above the hull only where elemental Sn is a competing phase."], "caution": "Some of these results are doubtful; see the notes after them.", "values": {"mean_surface_energy_J_per_m2": 0.91, "work_function_eV": [4.84, 4.3], "mean_tensile_surface_stress_averaged_over_directions_N_per_m": 0.9, "outer_atoms_move_out_from_slab_middle_A": [{"Sn": -0.84}, {"Sn": -0.29}]}, "structure": {"cell": {"a": 4.318, "c": 7.121}, "sites": [["Sn", "2b", "1/3", "2/3", 0], ["Ge", "2b", "1/3", "2/3", 0.3742]], "relaxed_in": "r²SCAN", "starting_structure": "a calculated one from the Alexandria database", "slab": {"atoms": 20, "thickness_A": 16.6, "surface_cell": {"a": 4.32, "b": 8.33, "gamma": 75.0}}}, "ground_state": {"method": "r²SCAN", "program": "dft", "energy_above_hull_meV_per_atom": 46, "magnetic_order": "none"}, "notes_on_the_results": {"notes": ["Relaxing moves Sn atoms by up to 1.5 Å, so the values are of a face that has rearranged, and may no longer end as it was cut.", "Another cut of this face gives 0.9 J/m², as the mean of its two sides.", "The remaining notes are on the crystal's structure and ground state.", "Another structure of this formula, one built by analogy with a form of GeSi, in space group F-43m, lies 16 meV per atom below the crystal.", "The ground state's bands, in r²SCAN, touch or overlap only slightly, and that functional can close a real gap."]}, "run_times": {"this_property": ["The learned potential PET-OMat, first guess at the structure, which DFT may not use (4 atoms): 6 s on 4 vCPUs (AMD EPYC).", "The learned potential PET-OMat, screening and relaxations of candidate slabs, 3 runs (at most 112 atoms): from 50 s (1 face) to 2.7 min (12 faces) on 16 vCPUs (AMD EPYC), summing to 5.1 min.", "r²SCAN relaxation in a fixed cell, 3 runs (cell with vacuum): from 22 s (16 atoms, 54 k-points, 5 steps) to 5.2 min (40 atoms, 25 k-points, 9 steps) on 16 vCPUs, summing to 7.2 min.", "r²SCAN relaxation in a fixed cell (8 atoms, 81 k-points, cell with vacuum, 4 steps): 22 s on 4 vCPUs (Intel Xeon).", "r²SCAN single point, 4 runs: from 42 s (16 atoms, 104 k-points, cell with vacuum) to 4.2 min (40 atoms, 49 k-points, cell with vacuum) on 16 vCPUs (Intel Xeon), summing to 8.2 min.", "r²SCAN single point, 4 runs: from 18 s (4 atoms, 1,690 k-points) to 2.6 min (4 atoms, 1,820 k-points) on 4 vCPUs (Intel Xeon), summing to 4.4 min.", "Together these used 5.8 vCPU-hours.", "These runs were for 4 cuts of its faces together."]}}